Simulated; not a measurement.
{"formula": "LuMoO4", "space_group": "C2/c", "property": "band gap", "method": {"name": "HSE06, without phonons or spin–orbit coupling", "program": "dft", "known_error": "In our one test on a magnet of a 4d or 5d metal HSE06's gap was about 2 eV wider than the measured one, and in 44 magnetic insulators of 3d metals it missed by 0.7 eV on average."}, "notes": ["Whether the gap is direct is judged in the zone of the magnetic cell, which is twice as large as the crystal's primitive cell and folds its bands.", "An atomic sphere holds only a third to three quarters of a 4d or 5d ion's spin.", "The remaining notes are on the crystal's structure and ground state.", "The gap in r²SCAN+U may be too narrow, but a U on Mo or W can also open a gap in a crystal that is really a metal.", "r²SCAN+U can choose the wrong magnetic order, or give one to a crystal that really has none.", "A U can give moments to a compound with one d electron that really has none, as it does the metal SrVO₃, and VO₂, whose ions really pair."], "caution": "Some of these results are doubtful; see the notes after them.", "values": {"band_gap_eV": 1.52, "gap_type": "indirect", "least_direct_gap_eV": 1.59, "sizes_of_the_largest_moments_within_atomic_spheres_μB": {"Mo": 0.48}}, "structure": {"cell": {"a": 6.891, "b": 10.844, "c": 5.028, "beta": 131.41}, "sites": [["Lu", "4e", 0, 0.1317, 0.25], ["Mo", "4e", 0, 0.6018, 0.25], ["O", "8f", 0.1509, 0.2923, 0.6429], ["O", "8f", 0.2458, 0.4664, 0.2128]], "relaxed_in": "r²SCAN+U (U = 2.7 eV on Mo)", "starting_structure": "a calculated one from the Alexandria database"}, "ground_state": {"method": "r²SCAN+U", "program": "dft", "energy_above_hull_meV_per_atom": 0, "band_gap_eV": 1.2, "magnetic_order": "antiferromagnetic"}, "notes_on_the_results": {"notes": ["HSE06 can hold up moments and open a false gap in a compound of a 4d or 5d metal that is really a metal, as many ruthenates and molybdates are.", "The remaining notes are on the crystal's structure and ground state.", "A U works against bonds between atoms of Mo or W, and favours moments in their place: in our tests with r²SCAN, it removed the pairs of MoO₂'s measured structure, and took the real La₂Mo₂O₇ from 9 to 67 meV per atom above the hull. Here such atoms have moments and lie near enough to bond, so those moments, the structure and any gap may be false, and the crystal may seem more stable than it is."]}, "run_times": {"this_property": ["HSE06 single point with band energies, 2 runs (24 atoms, 30 k-points, bands at 2 k-points, spin-polarised): 4.3 to 9.1 min each on 16 vCPUs.", "PBEsol+U single point, 2 runs (24 atoms, 12 k-points, spin-polarised): 11 to 12 s each on 4 vCPUs (AMD EPYC).", "PBEsol+U search for the lowest filling of the orbitals (24 atoms, 12 k-points, spin-polarised, light settings): 1.7 min on 4 vCPUs (AMD EPYC).", "Together these used 3.7 vCPU-hours."]}}